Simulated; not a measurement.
{"formula": "CuAsS", "space_group": "R-3m", "property": "Bader charges", "method": {"name": "r²SCAN+rVV10, with Bader's analysis of the density", "program": "our DFT code", "known_error": "In our tests on over 100 crystals, our DFT code's and VASP's mean charges of an element differed by 0.01 e in the median, and by about 0.3 e at most, in perchlorates, where our DFT code's match a calculation with all the electrons."}, "notes": ["A Bader charge is not an oxidation state: in a salt it's usually smaller, and in an alloy it also counts how the atoms share the space.", "Our own script averages the atoms' charges, and gives any maximum of the density on a bond between two like atoms of a non-metal or metalloid to those atoms.", "Electrons between the atoms, as in an electride, count as an atom's unless the density has a maximum there."], "structure": {"cell": {"a": 3.668, "c": 28.765}, "sites": [["Cu", "6c", 0, 0, 0.1959], ["As", "6c", 0, 0, 0.3563], ["S", "6c", 0, 0, 0.1127]], "relaxed_in": "r²SCAN+rVV10", "starting_structure": "a calculated one from the Alexandria database"}, "values": {"mean_charges_e": {"Cu": 0.6, "As": 0.1, "S": -0.69}, "mean_basin_volumes_Å3": {"Cu": 11.9, "As": 22.6, "S": 21.4}}, "ground_state": {"method": "r²SCAN+rVV10", "program": "our DFT code", "energy_above_hull_meV_per_atom": 93, "magnetic_order": "none"}, "notes_on_the_results": {"notes": ["The remaining notes are on the crystal's structure and ground state.", "The crystal's relaxation began in space group C2/m with 6 atoms in the primitive cell, and ended within 0.03 Å of the higher symmetry of space group R-3m.", "The crystal lies 93 meV per atom above another structure of this formula, a measured one (COD 2217766) in space group Pnma."]}, "run_times": {"this_property": ["Our DFT code, r²SCAN+rVV10 single point with Bader charges (6 atoms, 768 k-points): 10 s on 16 vCPUs (AMD EPYC)."]}}